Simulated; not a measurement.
{"formula": "Zr3Ni2AuZn3", "space_group": "P-62m", "property": "plasma frequency and Fermi velocity", "method": {"name": "r²SCAN", "program": "The DFT code and BoltzTraP2 26.3.1", "known_error": "In our tests on 28 metals, its plasma frequencies missed the measured ones by 13% in the median and were mostly too high, most of all in the magnets Fe and FeSn, at 1.7 and 2.6 times the measured."}, "notes": ["BoltzTraP2 interpolated the bands from 140 irreducible k-points. The sums over the Fermi surface are at 300 K, without spin–orbit coupling. The plasma frequency is Drude's, unscreened. All electrons are taken to have one mean free path λ, which isn't calculated. Correlations that make electrons heavier are left out."], "values": {"plasma_frequency_eV": 3.5, "rms_fermi_velocity_1e5_m_per_s": 3.72, "resistivity_times_mean_free_path_1e-16_ohm_m2": 15.8, "lowest_plasma_frequency_eV": 2.44, "highest_plasma_frequency_eV": 4.98, "resistivity_times_mean_free_path_along_best_axis_1e-16_ohm_m2": 8.38, "resistivity_times_mean_free_path_along_worst_axis_1e-16_ohm_m2": 28.2}, "structure": {"cell": {"a": 7.031, "c": 3.437}, "sites": [["Zr", "3f", 0.4091, 0, 0], ["Ni", "2d", "1/3", "2/3", 0.5], ["Au", "1a", 0, 0, 0], ["Zn", "3g", 0.722, 0, 0.5]], "relaxed_in": "r²SCAN", "starting_structure": "a calculated one from the Open Quantum Materials Database"}, "ground_state": {"method": "r²SCAN", "program": "dft", "energy_above_hull_meV_per_atom": 0, "magnetic_order": "none"}, "notes_on_the_results": {"notes": ["The plasma frequency is 2.44 eV in the ab plane and 4.98 along c, with a root mean square of 3.50. On their own k-mesh, these sums have 0.55 states per eV and atom at the Fermi level.", "The resistivity times λ is 28.2 × 10⁻¹⁶ Ω m² in the ab plane and 8.38 along c, with a harmonic mean of 15.8."]}, "run_times": {"this_property": ["r²SCAN single point with band energies, 2 runs (9 atoms, 432 k-points): 23 s (bands at 64 k-points) and 30 s (bands at 140 k-points) on 4 vCPUs (AMD EPYC).", "r²SCAN single point with band energies (9 atoms, 432 k-points, bands at 320 k-points): 23 s on 16 vCPUs (AMD EPYC).", "BoltzTraP2, band interpolation and Boltzmann transport, 2 runs (9 atoms, 6 bands): 3 s (64 irreducible k-points) and 3 s (140 irreducible k-points) on 4 vCPUs (AMD EPYC).", "Together these used 10 vCPU-minutes."]}}